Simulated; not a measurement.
{"formula": "Rb4TlBr6", "space_group": "P4/mnc", "property": "orbital make-up of the electronic states", "method": {"name": "r²SCAN+rVV10, with Löwdin's projections of the states", "program": "our DFT code", "known_error": "In our tests on 61 crystals, our DFT code and VASP agreed within 0.05 eV on a centre and 1 point on a share nine times in ten, but another choice of orbitals often changes a share by 10 to 60% of itself, and typically moves a centre by 0.1 eV, or by 0.3 for an early metal's d and 0.7 for a metal's p."}, "notes": ["Our DFT code projects the states on free atoms' orbitals, made orthogonal by Löwdin's method, and our own script averages over energy, so counts and shares are approximate.", "A shell's centre is the mean energy of the middle 80% of its filled states, over all its element's atoms, and its marks are the means around their 10% and 90% points. Its count includes its share of the bonds, so a formally empty shell has one too.", "Energies are from the Fermi level, and states are counted down to −17 eV. A shell may have gaps between its marks, so its centre is a mean and needn't be a level. Weight in a distant band can pull a mark far out, and the centre too.", "Densities of states are of both spins, and are converged to about 5%, except beside narrow peaks and in dips. Those at the Fermi level are averaged over about 0.1 eV, so beside a steep edge they take in its tail.", "The empty d shell of Rb isn't projected on, though those of Ca, Sr and Ba are. So the other atoms' figures take in part of that weight, and can read up to about a fifth higher than they would beside one of those three.", "The rest of the states lies in shells that aren't named, such as most elements' outer s, or in no orbital, as between the atoms. Most metals' empty p shells aren't projected on, so their neighbours' counts and shares take in part of that weight.", "These states are calculated without spin–orbit coupling, which would split Br 4p, Rb 4p and Tl 6p."], "structure": {"cell": {"a": 9.187, "c": 8.971}, "sites": [["Rb", "8g", 0.1546, 0.6546, 0.25], ["Tl", "2a", 0, 0, 0], ["Br", "4e", 0, 0, 0.318], ["Br", "8h", 0.122, 0.3219, 0]], "relaxed_in": "r²SCAN+rVV10", "starting_structure": "a calculated one from the Alexandria database"}, "values": {"filled_shells": {"Rb 4p": {"electrons_per_atom": 6.0, "centre_eV": -10.43, "lower_mark_eV": -10.6, "upper_mark_eV": -10.3}, "Tl 6s": {"electrons_per_atom": 1.6, "centre_eV": -4.94, "lower_mark_eV": -6.2, "upper_mark_eV": -0.3}, "Tl 6p": {"electrons_per_atom": 1.2, "centre_eV": null, "lower_mark_eV": null, "upper_mark_eV": -2.2}, "Br 4p": {"electrons_per_atom": 5.6, "centre_eV": -2.2, "lower_mark_eV": -3.2, "upper_mark_eV": -1.6}}, "states_at_the_fermi_level_per_eV_per_atom": 0.13, "mean_states_per_eV_per_atom_in_ranges_from_the_fermi_level": {"−1.5 to 0 eV": 0.078, "−0.3 to 0 eV": 0.16, "0 to 0.3 eV": 0.14, "0 to 1.5 eV": 0.061}, "shares_at_the_fermi_level_percent": {"Br 4p": 65, "Tl 6s": 30, "Tl 6p": 1, "the rest": 3}, "states_at_the_fermi_level_per_eV_per_atom_of_its_element": {"Tl 6s": 0.45, "Tl 6p": 0.022, "Br 4p": 0.16}}, "ground_state": {"method": "r²SCAN+rVV10", "program": "our DFT code", "energy_above_hull_meV_per_atom": 29, "magnetic_order": "none"}, "notes_on_the_results": {"notes": ["Part of Tl 6p lies far down, among the s bands, which pull its lower mark down to −14.6 eV, and can pull its centre too, which comes out at −5.42 eV, so neither is given as a value.", "Within 1.5 eV of the Fermi level the density of states, per eV and atom and averaged over about 0.1 eV, is highest (0.71) at the lower end of that range. Within 1.5 eV of the Fermi level it is lowest (0.000) at the upper end of that range.", "The remaining notes are on the crystal's structure and ground state.", "The ground state's Fermi level lies about 0.7 eV above a gap of about 0.8 eV, with 2 electrons between them for every 22 atoms, and about 0.5 eV below a gap of about 3.5 eV, with 2 holes between them for every 22 atoms."]}, "run_times": {"this_property": ["Our DFT code, r²SCAN+rVV10 single point with density of states (22 atoms, 4×4×4 k-mesh, 392-point k-mesh for the density of states): 30 s on 16 vCPUs (AMD EPYC)."]}}